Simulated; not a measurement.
{"formula": "MnIr3Ga2", "space_group": "Cmmm", "property": "plasma frequency and Fermi velocity", "method": {"name": "r²SCAN", "program": "The DFT code and BoltzTraP2 26.3.1", "known_error": "In our tests on 28 metals, its plasma frequencies missed the measured ones by 13% in the median and were mostly too high, most of all in the magnets Fe and FeSn, at 1.7 and 2.6 times the measured."}, "notes": ["BoltzTraP2 interpolated the bands from 282 irreducible k-points. The sums over the Fermi surface are at 300 K, without spin–orbit coupling. The plasma frequency is Drude's, unscreened. All electrons are taken to have one mean free path λ, which isn't calculated. Correlations that make electrons heavier are left out.", "These are the figures of the magnetic order that is given, and can change much with that order.", "The remaining notes are on the crystal's structure and ground state.", "r²SCAN can give a metal moments that are too large, or that the real one lacks, and can choose the wrong order."], "values": {"plasma_frequency_eV": 3.59, "rms_fermi_velocity_1e5_m_per_s": 5.41, "resistivity_times_mean_free_path_1e-16_ohm_m2": 21.9, "lowest_plasma_frequency_eV": 2.52, "highest_plasma_frequency_eV": 4.07, "resistivity_times_mean_free_path_along_best_axis_1e-16_ohm_m2": 16.5, "resistivity_times_mean_free_path_along_worst_axis_1e-16_ohm_m2": 45.3}, "structure": {"cell": {"a": 4.281, "b": 12.855, "c": 6.055}, "sites": [["Mn", "4i", 0, 0.1685, 0], ["Ir", "4k", 0, 0, 0.2533], ["Ir", "8n", 0, 0.3357, 0.2556], ["Ga", "2b", 0.5, 0, 0], ["Ga", "2c", 0.5, 0, 0.5], ["Ga", "4j", 0, 0.1676, 0.5]], "relaxed_in": "r²SCAN", "starting_structure": "a calculated one from the Alexandria database"}, "ground_state": {"method": "r²SCAN", "program": "dft", "energy_above_hull_meV_per_atom": 6, "magnetic_order": "antiferromagnetic"}, "notes_on_the_results": {"notes": ["The plasma frequency is 4.07 eV along c, 3.97 along a and 2.52 along b, with a root mean square of 3.59. On their own k-mesh, these sums have 0.23 states per eV and atom at the Fermi level.", "The resistivity times λ is 16.5 × 10⁻¹⁶ Ω m² along c, 18.6 along a and 45.3 along b, with a harmonic mean of 21.9."]}, "run_times": {"this_property": ["r²SCAN single point with band energies, 5 runs (24 atoms, 288 k-points, spin-polarised): from 66 s (bands at 44 k-points) to 3.5 min (bands at 320 k-points) on 16 vCPUs (AMD EPYC), summing to 11 min.", "BoltzTraP2, band interpolation and Boltzmann transport, 3 runs (24 atoms): from 6 s (14 bands, 44 irreducible k-points) to 8 s (16 bands, 282 irreducible k-points) on 4 vCPUs (AMD EPYC), summing to 21 s.", "Together these used 3.0 vCPU-hours."]}}